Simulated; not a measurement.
{"formula": "BaPd2F8", "space_group": "C2/m", "property": "phonon spectrum", "method": {"name": "harmonic phonons by finite displacements in r²SCAN", "program": "Our DFT code for the forces and phonopy 4.13 for the interpolation, with our own scripts for the force constants and sums", "known_error": "In our tests of r²SCAN, 11 of 136 crystals with a measured structure had an imaginary mode, and in 7 crystals whose lowest mode was at 20i to 73i cm⁻¹, VASP's lay within 9 cm⁻¹ of it."}, "notes": ["The force constants are from frozen waves at 8 distinct wavevectors, on a superlattice that is at least 8 Å across.", "Its magnetic state has less symmetry than its space group, as has any distortion that comes with it, which can split modes, and where it makes two kinds of one named point, the softer is listed.", "The LO–TO splitting is from Born charges and ε∞ found by perturbation theory in our DFT code with PBEsol+U, on the crystal as relaxed in PBEsol+U, with a U of 3.5 eV on Pd, so the longitudinal modes and the highest frequency are less sure than the rest.", "The optical frequencies at Γ are without the shift of the longitudinal modes.", "The zone's boundary is listed only where a wave doubles the cell.", "The dispersion's lines are in the reciprocal axes of the conventional cell, and run from Γ up to the wave that doubles the primitive cell. A point with * is interpolated, which is least sure for the lowest branches, and can make a real mode imaginary. At ζ = 0 the longitudinal modes have their shift for that direction. On a superlattice under 10 Å across, a low mode with * can be off by half or more, as one was in our test of HfVGe. The moments make some equivalent directions unlike. Each line is only one of those, and its indices don't say which.", "A negative frequency is an imaginary one.", "Wavevectors q are in the reciprocal axes of the conventional cell.", "The remaining notes are on the crystal's structure and ground state.", "r²SCAN can choose the wrong magnetic order, or give one to a crystal that really has none."], "caution": "Some of these results are doubtful; see the notes after them.", "values": {"has_imaginary_modes": true, "most_imaginary_frequency_cm-1": -18, "most_imaginary_at": "q = (1, 0, 0)", "highest_frequency_cm-1": 652, "optical_frequencies_at_gamma_cm-1": [76, 83, 89, 89, 107, 112, 122, 131, 132, 168, 201, 204, 213, 220, 230, 233, 238, 245, 268, 286, 320, 324, 387, 404, 510, 514, 552, 579, 581, 584], "highest_longitudinal_frequency_at_gamma_cm-1": 652, "frequencies_at_zone_boundary_cm-1": {"q = (1, 0, 0)": [-18, 39, 51, 52, 79, 88, 98, 105, 112, 125, 125, 127, 160, 197, 215, 219, 219, 241, 242, 248, 256, 259, 264, 320, 324, 391, 418, 504, 553, 563, 573, 574, 594], "q = (1, 0, 1/2)": [13, 50, 70, 79, 84, 90, 99, 106, 122, 135, 139, 149, 152, 202, 204, 215, 219, 228, 236, 243, 246, 258, 274, 285, 295, 389, 392, 512, 519, 547, 557, 576, 586], "q = (1/2, 1/2, 0)": [44, 46, 51, 52, 75, 79, 99, 110, 111, 125, 137, 139, 166, 201, 206, 212, 225, 226, 240, 244, 253, 264, 278, 320, 324, 387, 411, 514, 522, 554, 571, 582, 636], "q = (1/2, 1/2, 1/2)": [44, 48, 70, 77, 88, 94, 98, 98, 116, 129, 143, 151, 152, 197, 202, 216, 232, 234, 241, 242, 250, 261, 267, 284, 292, 387, 388, 510, 514, 548, 551, 581, 600], "q = (0, 0, 1/2)": [59, 60, 62, 81, 82, 85, 86, 95, 106, 132, 142, 143, 149, 198, 208, 222, 234, 238, 244, 247, 250, 258, 266, 283, 294, 385, 388, 507, 514, 551, 558, 580, 581]}, "dispersion_cm-1": {"(ζ, 0, 0)": {"ζ = 0": [0, 0, 0, 77, 83, 89, 107, 112, 113, 122, 131, 132, 168, 201, 209, 213, 220, 230, 234, 238, 245, 268, 286, 320, 324, 387, 406, 514, 551, 573, 579, 581, 584], "ζ = 1/2*": [27, 33, 47, 60, 70, 87, 93, 105, 121, 122, 129, 132, 164, 197, 214, 216, 219, 236, 241, 242, 243, 264, 279, 320, 324, 389, 413, 509, 550, 569, 575, 577, 591], "ζ = 1": [-18, 39, 51, 52, 79, 88, 98, 105, 112, 125, 125, 127, 160, 197, 215, 219, 219, 241, 242, 248, 256, 259, 264, 320, 324, 391, 418, 504, 553, 563, 573, 574, 594]}, "(0, ζ, 0)": {"ζ = 0": [0, 0, 0, 76, 83, 89, 90, 112, 122, 124, 131, 132, 193, 201, 204, 213, 221, 230, 233, 238, 245, 268, 286, 320, 324, 387, 404, 510, 514, 552, 579, 584, 652], "ζ = 1/2*": [-12, 43, 45, 72, 79, 87, 98, 111, 113, 117, 137, 137, 168, 199, 209, 214, 221, 229, 239, 244, 256, 262, 278, 320, 324, 389, 411, 507, 525, 555, 575, 580, 639], "ζ = 1": [-18, 39, 51, 52, 79, 88, 98, 105, 112, 125, 125, 127, 160, 197, 215, 219, 219, 241, 242, 248, 256, 259, 264, 320, 324, 391, 418, 504, 553, 563, 573, 574, 594]}, "(0, 0, ζ)": {"ζ = 0": [0, 0, 0, 83, 85, 89, 89, 107, 112, 122, 131, 132, 168, 201, 204, 216, 220, 230, 234, 238, 245, 268, 286, 324, 374, 387, 405, 510, 514, 552, 579, 581, 584], "ζ = 1/4*": [32, 37, 66, 76, 83, 84, 96, 98, 112, 117, 133, 139, 156, 199, 207, 222, 224, 232, 240, 241, 250, 261, 280, 297, 343, 385, 399, 508, 515, 550, 568, 580, 583], "ζ = 1/2": [59, 60, 62, 81, 82, 85, 86, 95, 106, 132, 142, 143, 149, 198, 208, 222, 234, 238, 244, 247, 250, 258, 266, 283, 294, 385, 388, 507, 514, 551, 558, 580, 581]}}, "density_of_states": {"bin_width_cm-1": 40, "percent_of_modes": [3, 10, 15, 10, 4, 14, 13, 4, 2, 4, 2, 0, 5, 6, 6, 1, 0], "percent_imaginary": 0.1}, "mean_frequency_cm-1": null, "zero_point_energy_meV_per_atom": null, "vibrational_entropy_J_per_K_mol_atoms": null, "isochoric_heat_capacity_J_per_K_mol_atoms": null}, "structure": {"cell": {"a": 9.693, "b": 8.212, "c": 4.459, "beta": 102.21}, "sites": [["Ba", "2a", 0, 0, 0], ["Pd", "4i", 0.381, 0, 0.7084], ["F", "4i", 0.1762, 0, 0.6324], ["F", "4i", 0.4045, 0, 0.2179], ["F", "8j", 0.1159, 0.2664, 0.2796]], "relaxed_in": "r²SCAN", "starting_structure": "a calculated one from the Alexandria database"}, "ground_state": {"method": "r²SCAN", "program": "our DFT code", "energy_above_hull_meV_per_atom": 106, "magnetic_order": "antiferromagnetic"}, "notes_on_the_results": {"notes": ["There are imaginary modes at 1 of the 8 wavevectors that were calculated. The lowest calculated mode is 18i cm⁻¹ at the zone-boundary point q = (1, 0, 0). It has 44% of its kinetic energy on Pd, 31% on F and 25% on Ba. So the crystal would probably distort at 0 K, unless zero-point motion prevents it. Heat can make such a structure stable, which harmonic phonons can't show.", "The sums over the modes don't count as values, since they need every mode to be real. With every imaginary mode taken as a real one of the same size, the sums over the zone give a mean frequency of 252 cm⁻¹, a zero-point energy of 47.0 meV per atom, and at 298 K an entropy of 28.5 and a heat capacity of 21.4 J/(K·mol of atoms). The lowest gap in the spectrum runs from 374 to 383 cm⁻¹.", "The forces are those of its calculated antiferromagnetic order at 0 K.", "The remaining notes are on the crystal's structure and ground state.", "Without a U, the gap in r²SCAN of a compound with moments on an open d shell can be several times too narrow."]}, "run_times": {"this_property": ["Our DFT code, r²SCAN single point, 163 runs (spin-polarised): from 8 s (22 atoms, 72 k-points) to 78 s (44 atoms, 36 k-points) on 16 vCPUs, summing to 84 min.", "Our DFT code, PBEsol+U single point, 4 runs (22 atoms, spin-polarised): from 9 s (18 k-points, light settings) to 31 s (32 k-points) on 4 vCPUs (Intel Xeon), summing to 72 s.", "Our DFT code, PBEsol+U single point (22 atoms, 120 k-points, spin-polarised): 20 s on 16 vCPUs (Intel Xeon).", "Our DFT code, PBEsol+U search for the lowest filling of the orbitals, 2 runs (22 atoms, 8 k-points, spin-polarised, light settings): 10 to 17 s each on 4 vCPUs (Intel Xeon).", "Our DFT code, PBEsol+U relaxation (22 atoms, 32 k-points, spin-polarised, 7 steps): 19 s on 16 vCPUs (Intel Xeon).", "Our DFT code, PBEsol+U single point with band energies, 3 runs (22 atoms, 120 k-points, spin-polarised): from 15 s (bands at 30 k-points) to 51 s (bands at 118 k-points) on 16 vCPUs, summing to 1.7 min.", "Our DFT code, PBEsol+U DFPT permittivity and Born charges with their ground state (22 atoms, 48 k-points, further k-points of its own for the field's response, spin-polarised): 64 s on 16 vCPUs (Intel Xeon).", "phonopy, phonon spectrum and thermal properties from given force constants (11 atoms): 14 s on 4 vCPUs (Intel Xeon).", "phonopy, phonon density of states from given force constants (11 atoms): 6 s on 4 vCPUs (Intel Xeon).", "phonopy, phonon dispersion from given force constants (11 atoms): 2 s on 4 vCPUs (Intel Xeon).", "Together these used 23 vCPU-hours."]}}